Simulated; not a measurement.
{"formula": "C10H18CuN6S2", "space_group": "P-1", "property": "effective masses", "method": {"name": "r²SCAN+rVV10 without spin–orbit coupling or phonons, as the bare bands' conductivity masses, averaged over each edge's carriers at 300 K", "program": "The DFT code and BoltzTraP2 26.3.1"}, "notes": ["A carrier's mass is the harmonic mean over directions.", "The distance to the next band is the least at one k-point, among the states within 0.1 eV of the edge.", "A density-of-states mass is that of one band with both spins which would hold as many carriers.", "The moments are held in their order, which a real crystal may have lost at 300 K. Another order, even of nearly the same energy, can halve or double a heavy mass.", "Values are capped at 50 mₑ. A heavier mass is only rough, and the interpolation's noise can make it far too light.", "Coordinates of k are in the reciprocal axes of the conventional cell.", "The remaining notes are on the crystal's structure and ground state.", "Without a U, the gap in r²SCAN+rVV10 of a compound with moments on an open d shell can be several times too narrow.", "r²SCAN+rVV10 can choose the wrong magnetic order, or give one to a crystal that really has none."], "caution": "Some of these results are doubtful; see the notes after them.", "structure": {"cell": {"a": 7.214, "b": 8.339, "c": 11.681, "alpha": 103.61, "beta": 98.27, "gamma": 88.81}, "sites": [["Cu", "2i", 0.2179, 0.4231, 0.1152], ["C", "2i", -0.0034, 0.9971, 0.7307], ["C", "2i", 0.1143, 0.216, 0.6476], ["C", "2i", 0.1332, 0.2583, 0.8602], ["C", "2i", 0.2657, 0.549, 0.5644], ["C", "2i", 0.3071, 0.5938, 0.3688], ["C", "2i", 0.3069, 0.6497, 0.9923], ["C", "2i", 0.318, 0.7355, 0.8956], ["C", "2i", 0.3542, 0.7319, 0.118], ["C", "2i", 0.3966, 0.8113, 0.5446], ["C", "2i", 0.4365, 0.901, 0.1553], ["N", "2i", 0.0838, 0.1581, 0.7517], ["N", "2i", 0.1997, 0.4063, 0.8618], ["N", "2i", 0.2507, 0.4969, 0.9727], ["N", "2i", 0.3183, 0.6448, 0.1916], ["N", "2i", 0.3327, 0.6433, 0.4886], ["N", "2i", 0.3511, 0.7031, 0.3103], ["H", "2i", 0.0153, 0.0336, 0.1851], ["H", "2i", 0.0484, 0.128, 0.5685], ["H", "2i", 0.053, 0.3373, 0.6508], ["H", "2i", 0.0804, 0.9027, 0.6802], ["H", "2i", 0.1435, 0.0033, 0.3201], ["H", "2i", 0.1277, 0.5909, 0.5875], ["H", "2i", 0.255, 0.4195, 0.5185], ["H", "2i", 0.2644, 0.2264, 0.6442], ["H", "2i", 0.2125, 0.683, 0.82], ["H", "2i", 0.295, 0.8673, 0.9263], ["H", "2i", 0.2931, 0.9014, 0.5226], ["H", "2i", 0.3338, 0.992, 0.1338], ["H", "2i", 0.3647, 0.563, 0.646], ["H", "2i", 0.4215, 0.8233, 0.6403], ["H", "2i", 0.4462, 0.0906, 0.8928], ["H", "2i", 0.456, 0.7193, 0.8653], ["H", "2i", 0.4838, 0.9312, 0.2506], ["H", "2i", 0.4732, 0.1621, 0.4851], ["S", "2i", 0.1112, 0.1879, 0.9883], ["S", "2i", 0.2216, 0.3924, 0.3005]], "relaxed_in": "r²SCAN+rVV10", "starting_structure": "a measured one from the Crystallography Open Database"}, "values": {"electron_mass_mₑ": 27, "electron_masses_by_direction_mₑ": {"at 9° from b": 11, "at 11° from the normal to the ab plane": "over 50", "at 7° from the normal to the bc plane": "over 50"}, "electron_density_of_states_mass_mₑ": 10, "effective_density_of_conduction_states_at_300_K_per_cm3": 8.1e+20, "conduction_bottom_at": "near k = (−0.17, 0.4, 0.1)", "distance_to_the_next_conduction_band_of_its_spin_eV": 0.0, "distance_to_the_conduction_bottom_of_the_other_spin_eV": 0.31, "hole_mass_mₑ": 33, "hole_masses_by_direction_mₑ": {"at 12° from b": 14, "at 5° from [101]": "over 50", "at 27° from a": "over 50"}, "hole_density_of_states_mass_mₑ": 11, "effective_density_of_valence_states_at_300_K_per_cm3": 9.3e+20, "valence_top_at": "zone-boundary point k = (0.5, 0, 0)", "distance_to_the_next_valence_band_of_its_spin_eV": 0.0, "distance_to_the_valence_top_of_the_other_spin_eV": 0.11}, "ground_state": {"method": "r²SCAN+rVV10", "program": "dft", "energy_above_hull_meV_per_atom": 211, "magnetic_order": "ferromagnetic", "kind_of_order_is_decided_in_this_method": false}, "notes_on_the_results": {"notes": ["Electrons, whose edge lies at a point near k = (−0.17, 0.4, 0.1): 11.3 mₑ at 9° from b, 74 at 11° from the normal to the ab plane and 130 at 7° from the normal to the bc plane, with a harmonic mean of 27.4. Their density-of-states mass, that of one band with both spins which would hold as many carriers as all their valleys do, is 10.1 mₑ. At the edge's own wavevector, the next band of its spin lies 0.05 eV higher. Among the states within 0.1 eV of the edge, that vertical distance falls to zero. The other spin's edge lies about 0.31 eV higher.", "Holes, whose edge lies at the zone-boundary point k = (0.5, 0, 0): 13.8 mₑ at 12° from b, 79 at 5° from [101] and 150 at 27° from a, with a harmonic mean of 32.6. Their density-of-states mass, that of one band with both spins which would hold as many carriers as all their valleys do, is 11.1 mₑ. At the edge's own wavevector, the next band of its spin lies 0.05 eV lower. Among the states within 0.1 eV of the edge, that vertical distance falls to zero. The other spin's edge lies about 0.11 eV lower.", "HSE06 puts the conduction bottom at zone-boundary point k = (0, 0.5, 0), so the electrons' masses may differ from these.", "HSE06 puts the valence top at zone-boundary point k = (0, 0.5, 0), so the holes' masses may differ from these.", "The gap of these bands, 1.15 eV, is well under HSE06's, 2.22, but HSE06 can overstate the gaps of such compounds, so either may be the nearer.", "The remaining notes are on the crystal's structure and ground state.", "Its volume ends 6% smaller than in the measured structure from which it began. The calculation leaves out thermal and zero-point expansion.", "The magnetic order is undecided, since the lowest states are too close to rank with confidence."], "on_the_method": {"known_error": "We have no test on magnets or on crystals of molecules or on bands as narrow as its electrons' and holes', whose masses depend strongly on the functional, and whose real carriers often hop as small polarons."}}, "run_times": {"this_property": ["r²SCAN+rVV10 single point with band energies, 5 runs (74 atoms, 72 k-points, spin-polarised): from 93 s (bands at 320 k-points) to 4.9 min (bands at 298 k-points) on 16 vCPUs, summing to 13 min.", "BoltzTraP2, band interpolation and Boltzmann transport (74 atoms, 12 bands, 304 irreducible k-points): 5 s on 4 vCPUs (AMD EPYC).", "Together these used 3.3 vCPU-hours."]}}